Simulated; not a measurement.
{"formula": "CaMgAgIn", "space_group": "F-43m", "property": "Bader charges", "method": {"name": "r²SCAN, with Bader's analysis of the density", "program": "our DFT code", "known_error": "In our tests on over 100 crystals, our DFT code's and VASP's mean charges of an element differed by 0.01 e in the median, and by about 0.3 e at most, in perchlorates, where our DFT code's match a calculation with all the electrons."}, "notes": ["A Bader charge is not an oxidation state: in a salt it's usually smaller, and in an alloy it also counts how the atoms share the space.", "Our own script averages the atoms' charges, and gives any maximum of the density on a bond between two like atoms of a non-metal or metalloid to those atoms.", "Electrons between the atoms, as in an electride, count as an atom's unless the density has a maximum there."], "structure": {"cell": {"a": 7.176}, "sites": [["Ca", "4a", 0, 0, 0], ["Mg", "4b", 0.5, 0.5, 0.5], ["Ag", "4c", 0.25, 0.25, 0.25], ["In", "4d", 0.75, 0.75, 0.75]], "relaxed_in": "r²SCAN", "starting_structure": "a calculated one from the Alexandria database"}, "values": {"mean_charges_e": {"Ca": 1.31, "Mg": 1.43, "Ag": -1.23, "In": -1.51}, "mean_basin_volumes_Å3": {"Ca": 14.0, "Mg": 8.2, "Ag": 31.9, "In": 38.2}}, "ground_state": {"method": "r²SCAN", "program": "our DFT code", "energy_above_hull_meV_per_atom": 88, "magnetic_order": "none"}, "run_times": {"this_property": ["Our DFT code, r²SCAN single point with Bader charges (4 atoms, 13×13×13 k-mesh): 11 s on 4 vCPUs (Intel Xeon)."]}}